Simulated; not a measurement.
{"film": "amorphous In–Sn–Zn oxide (In:Sn:Zn = 4:1:1)", "defect": "an oxygen vacancy", "series": "Oxygen vacancies in amorphous In–Sn–Zn oxide (In:Sn:Zn = 4:1:1), from site to site", "method": "Plane-wave PAW DFT in our DFT code, at the one k-point (¼, ¼, ¼) and at the film's own fixed lattice. r²SCAN found the structures, with the middle of a smooth cutoff at 330 eV in the searches and then at 540 eV. HSE06, DD-PBE0 and HISS are single points at those structures, at 510 eV. DD-PBE0 has 1/ε∞ = 0.248 of exact exchange, by the film's calculated ε∞, and HISS is a double range-separated hybrid. An even number of electrons was relaxed without spin, and then tested for a lower magnetic state in r²SCAN, but in the hybrids only at saddles with a narrow gap. \"HSE06, relaxed\" is no single point, but has each structure converged again in HSE06. At each charge DFT relaxed starting structures about the site, and for a full shell that stayed there a learned potential proposed more. The lowest form at the site was taken, which needn't be the lowest in the cell. Where hops were searched, it then settled, step by step, into any lower minimum that it reaches with its electrons kept, either over less than 0.2 eV or, if that minimum is no hop away, by a way no higher than its lowest hop. Values are for the settled form unless they say otherwise. A vacancy lies at that O site of the perfect film which is left over when all O are matched to those by the least movement, so it can move while trapped electrons stay on some of the same metals. An ionised one often settles at another site, and its main level then includes that move. Annealing, which wasn't done, would let an ionised one find lower sites and the glass close up further about it, and so raise its levels. Where no other start held two electrons, some moved metals or an O by 1 to 3 Å to make room for them, and how fast such a form arises is unknown. A formation energy has the Fermi level at the conduction edge, counts O from ½O₂ and H from ½H₂ at rest, and has Kumagai and Oba's correction for a charge's images. A level (q/q′) is the Fermi level at which those charges tie. Levels are counted from the same method's conduction edge in the perfect cell, with its atoms at rest, so a negative one is in the gap and a positive one in the band. That edge is at Γ, from a 2×2×2 mesh. Electrons that spread over more than a quarter of the atoms are the band's, and give no value. Atoms' shares and charges, lengths and harmonic wavenumbers are r²SCAN's. A free energy adds the ideal gas and three modes for each atom that comes or goes, and no other change in the film's vibrations or edges. To see whether the glass itself had relaxed, each full shell's form was undone, with any missing O put back in the best of up to 25 holes. A form one hop away wasn't, and may include such a gain. It's the end of one of the lowest few hops, and others may end lower. A metal counts as bonded to O and to H within 2.65 and 2.45 Å for In, 2.6 and 2.35 Å for Sn and 2.5 and 2.25 Å for Zn. A bond to O is broken or made if it passes that by 0.15 Å on both sides. Coordinates are in Å from the O, the vacant site, the H or the middle of two H.", "film's_making": "The film is modelled by 6 cubic and periodic cells of 150 atoms, with no surface and no hydrogen of their own. They're fully oxidised (In at +3, Sn at +4, Zn at +2), so no cation dopes them, and they have no carriers. A learned potential cooled each from a melt, at 30 K/ps from 1,900 to 700 K, at no pressure. Its cations began mixed at random, and cells so small can't show whether they would separate. r²SCAN relaxed the cells to zero pressure, though a cube keeps a shear stress, mostly of 1 to 2 GPa, and aged them: it put a vacancy (neutral, and +2) or a proton at each O, or a hydride beside each metal atom, relaxed, undid that and relaxed again, and kept forms that were over 0.04 eV lower with no O–O or metal–metal bond. A wider search can still find lower ones. A sputtered or ALD film isn't made so, and its structure may differ.", "known_errors": "A random sample of defects was repeated, across some tens of amorphous oxides of In or Sn with various other cations. At the same structures, 34 r²SCAN levels differed in VASP by 0.03 eV, and 70 formation energies by 0.05 (root mean squares; 2 and 4% of the gap). From each method's conduction edge, 136 levels lay on average 0.53 eV higher in r²SCAN than in the RPA with G₀W₀'s edge, and 0.38 higher in HSE06 (20 and 14% of G₀W₀'s gap). DD-PBE0's and HISS's differed from the RPA's by 2 and 4% of it (root mean squares), though their gaps are 19 and 23% wider. None of those was a one-electron level, or that of a hydroxyl's own search. The following tests are of the same methods in amorphous In–Ga–Zn oxides, and not in this film. At 34 sites r²SCAN's search was repeated with twice the effort and another seed. Of their 60 forms, 49 kept their energy within 0.05 eV. Seven came out lower, by up to 0.4 eV (about 30% of r²SCAN's gap), and four higher, by up to 0.75. Forms in five compositions were relaxed again in cells eight times as large, in r²SCAN at the lower cutoff and with no new search. Some bare vacancies then gave their electrons to the band, and fell by 0.4 to 1.5 eV (30% of r²SCAN's gap or more), so the small cell can hold forms that a film wouldn't. They were all three neutral ones whose filled level lay within 0.3 eV of the conduction edge, three of 13 from there to 0.7, and seven of nine at +1 within 0.6, but none of 13 deeper forms. With electrons kept at the defect, 39 levels moved by 0.05 eV (root mean square; 4% of that gap), and 81 formation energies by 0.06, but 20 others, in which more than five atoms move over 0.5 Å, by 0.18 (15%). Where the ionised vacancy barely stays at its site, how far it settles depends on the search. ", "lab_check": "Nothing that this method gives for defects in this film has been checked against measurements. Against six measured amorphous oxides with Sn or Mg, HSE06's gaps were on average 31% too narrow, and HISS's and DD-PBE0's 12 and 15% off (root mean squares). What follows is of the same method in oxides of In, Ga and Zn alone. We found no measured thermodynamic level or formation energy of this defect in an amorphous film, so those and their trends with composition are unchecked. In crystalline ZnO, each method makes the vacancy deep, with no stable +1 charge, as is observed. Its filled level's depth there was 32% (1.0 eV) less than its absorption peak's energy in HSE06, which misses our bar of 0.8 eV, and 9 to 11% less in DD-PBE0 and HISS. With no bar set, 53 neutral vacancies' filled levels in amorphous InGaZnO₄ were compared with the mean optical depths of states in two sorts of transistor, which were put down to vacancies only by comparison with DFT. On average HSE06's were 17 and 31% too shallow, DD-PBE0's 36 and 13% too deep, and HISS's within 15%. HSE06's gap of amorphous InGaZnO₄ is 21% under measured ones, and DD-PBE0's and HISS's are 8 to 9% over.", "cell": {"atoms": "In40 Sn10 Zn10 O90", "side_Å": 12.47, "film's_density_g/cm³": 6.72}, "site": "cell 6, site 67 (In3Zn), an O that was chosen at random, apart from its cell's others", "that_O_in_the_perfect_film": {"its_metals_(and_how_many_O_each_has)": "Zn at 1.95 Å (5 O), In at 2.14 Å (6 O), In at 2.21 Å (6 O), In at 2.27 Å (6 O)", "Bader_charge_e": -1.28, "electron's_potential_energy_over_the_mean_at_O_eV": 0.13, "atoms_within_3.5_Å_xyz": "O 0.00 0.00 0.00; Zn -0.48 -0.58 -1.80; In -0.60 -1.40 1.50; In -0.20 2.16 -0.45; In 2.24 -0.34 -0.09; O 1.34 -2.14 0.77; O 1.96 1.75 -0.92; O -1.33 1.30 -2.13; O 0.16 0.18 2.98; O -0.34 -2.50 -1.89; O 2.69 0.78 1.66; O 0.64 2.90 1.40; O -2.69 -1.16 1.55; O 1.01 -0.07 -3.18"}, "cell's_gap_eV": {"r²SCAN": 1.08, "HSE06": 2.05, "DD-PBE0": 2.72, "HISS": 2.98, "HSE06, relaxed": 2.11}, "calculated_static_permittivity_in_the_correction": 15.4, "charges": [{"charge": "+2", "starting_structures": "26, of which 1 went to another place or bonding", "has_settled_at_another_O_site": {"its_metals_(and_how_many_O_each_has)": "Zn at 1.98 Å (4 O), Sn at 2.00 Å (6 O), In at 2.11 Å (6 O), In at 2.42 Å (6 O)", "Bader_charge_e": -1.29, "electron's_potential_energy_over_the_mean_at_O_eV": 0.17}, "from_the_chosen_site_Å": 4.43, "film's_change": {"furthest_move": "O by 2.65 Å", "move_over_0.5_Å": "6 O, 1 Zn and 1 Sn", "bonds_broken": "2 In–O, 2 Sn–O and 1 Zn–O", "bonds_made": "2 In–O, 3 Sn–O and 2 Zn–O"}, "atoms_within_3.5_Å_xyz": "O -0.18 1.22 -1.37; Sn -0.98 -1.13 1.54; In 0.42 -0.66 -2.17; O 0.24 0.34 2.28; O -2.34 -0.03 0.51; In -1.81 1.89 -0.18; O 2.66 -0.02 0.05; O 0.51 -2.47 1.22; Zn 2.17 0.87 1.67; O -1.49 -1.86 -1.82; O 1.56 -2.20 -1.42; Sn 2.03 1.91 -1.27; O 1.85 2.50 0.63; In 2.52 -2.15 0.42; O 2.07 0.59 -2.73", "formation_energy_eV": {"r²SCAN": 1.41, "HSE06": 1.54, "DD-PBE0": 2.15, "HISS": 2.66, "HSE06, relaxed": 1.57}, "of_which_the_images'_correction_in_r²SCAN_eV": 0.35, "formation_energy_at_the_chosen_site,_before_it_settles_eV": {"r²SCAN": 2.07, "HSE06": 2.09, "DD-PBE0": 2.7, "HISS": 3.09, "HSE06, relaxed": 2.14}}, {"charge": "+1", "starting_structures": "6, of which 5 gave electrons to the conduction band", "trapped_electrons": {"of_the_highest_filled_level": "Sn with 4 O has 20% (and gains 0.50 e), Sn with 5 O has 10% (and gains 0.23 e)", "closest_of_those_metals": "Sn–Sn at 3.10 Å, against 4.86 in the perfect film"}, "film's_change": {"furthest_move": "Sn by 1.92 Å", "move_over_0.5_Å": "2 Sn, 7 O and 1 In", "bonds_broken": "3 In–O and 4 Sn–O", "bonds_made": "2 Sn–O and 1 Zn–O"}, "trapped_electrons'_Kohn–Sham_level_eV": {"r²SCAN": -0.45, "HSE06": -1.01, "DD-PBE0": -1.65, "HISS": -1.68, "HSE06, relaxed": -0.96}, "formation_energy_eV": {"r²SCAN": 6.23, "HSE06": 6.05, "DD-PBE0": 6.38, "HISS": 6.78, "HSE06, relaxed": 6.04}, "of_which_the_images'_correction_in_r²SCAN_eV": 0.15}, {"charge": "0", "starting_structures": "80, of which 70 gave electrons to the conduction band and 4 went to another place or bonding", "trapped_electrons": {"of_the_highest_filled_level": "In with 4 O has 18% (and gains 0.69 e), In with 4 O has 9% (and gains 0.35 e), Zn with 3 O has 8% (and gains 0.19 e)", "closest_of_those_metals": "In–In at 2.93 Å, against 4.07 in the perfect film"}, "film's_change": {"furthest_move": "In by 1.72 Å", "move_over_0.5_Å": "2 In and 1 Zn", "bonds_broken": "3 In–O and 1 Zn–O", "bonds_made": "1 In–O, 1 Sn–O and 1 Zn–O"}, "atoms_within_3.5_Å_xyz": "Zn -0.40 -0.46 -1.52; In -0.93 1.26 0.88; In -0.69 -1.62 1.35; O 1.37 -1.98 0.65; O 2.11 1.44 -0.82; O -1.56 1.03 -1.98; In 2.74 -0.36 0.02; O -0.36 -2.36 -1.79; O 0.22 0.31 3.04; O 0.51 2.80 1.47; O 0.99 -0.06 -3.05; O 2.70 0.78 1.79; O -2.78 -1.15 1.46", "trapped_electrons'_Kohn–Sham_level_eV": {"r²SCAN": -0.49, "HSE06": -1.05, "DD-PBE0": -1.69, "HISS": -1.61}, "formation_energy_eV": {"r²SCAN": 4.36, "HSE06": 4.06, "DD-PBE0": 4.08, "HISS": 4.56}}], "level_(+2/0)_from_the_conduction_edge_eV": {"r²SCAN": 1.48, "HSE06": 1.26, "DD-PBE0": 0.97, "HISS": 0.95}, "stable_charge_at_the_conduction_edge,_before_any_hop": {"r²SCAN": "+2", "HSE06": "+2", "DD-PBE0": "+2", "HISS": "+2"}, "those_methods_agree_on_it": true, "levels_with_every_charge_at_the_chosen_site_eV": {"(+2/0)": {"r²SCAN": 1.15, "HSE06": 0.99, "DD-PBE0": 0.69, "HISS": 0.74}}, "repeats": [{"method": "Exact exchange with RPA correlation in our DFT code, on r²SCAN's orbitals, with a screening cutoff of 200 eV and at the same k-point and structures. The program warns of so coarse a mesh, but in one InGaZnO₄ cell a 2×2×2 one moved a level and two barriers by under 0.01 eV (about 1% of a barrier). The gap and the edge are G₀W₀'s, on r²SCAN, with a 2×2×2 mesh and a screening cutoff of 100 eV, and the images' correction is r²SCAN's.", "cell's_gap_eV": 2.28, "level_(+2/0)_from_the_conduction_edge_eV": 0.97}], "notes": ["At charge +1, in r²SCAN, the highest filled level lies over the conduction edge or within 0.6 eV of it, so in a larger cell the band may take its electrons.", "At charge +1, the program warns of unconfirmed_state in HSE06, DD-PBE0, HISS and relaxed HSE06.", "At charge +1, the form given is a separate and much higher structure, and not the lowest charge's form with one electron fewer, so no level is taken from it.", "At charge 0, relaxing in HSE06 led to another structure, with a move of 0.6 Å, so that has no value.", "At charge 0, r²SCAN's search found a way under 0.2 eV high on which it gives electrons to the conduction band.", "At charge 0, the first starts gave no form, so further ones moved metals or an O by 1 to 3 Å, and how fast this one arises is unknown.", "At charge 0, a start in which the vacancy went to another site lay 0.7 eV lower in the search."], "note_on_the_runs": "A run of rough relaxations has up to four, with the time of all and the steps of the longest.", "run_times": ["rough r²SCAN relaxations of a search, in our DFT code, 58 runs (149 to 150 atoms): 65 to 1,687 s each on 4 vCPUs (AMD EPYC, AMD EPYC 9755, Intel Xeon).", "relaxations with a learned potential, and not DFT, 2 runs (149 atoms): 3 to 5 s each on one shared H100.", "r²SCAN relaxation and single point, in our DFT code, 5 runs (149 to 150 atoms): 160 to 1,016 s each on 8 vCPUs (AMD EPYC, Intel Xeon).", "single points in HSE06, DD-PBE0, HISS, with the search for lower states, in our DFT code, 5 runs (149 to 150 atoms): 36 to 135 s each on one H100.", "HSE06 relaxation and single point, in our DFT code, 5 runs (149 to 150 atoms): 20 to 57 s each on one H100.", "the molecule O₂ in each method, in our DFT code (2 atoms): 44 s on one H200.", "r²SCAN force constants by finite differences, in our DFT code (150 atoms): 340 s on 8 vCPUs (Intel Xeon).", "single point with r²SCAN, then GW, in our DFT code (150 atoms): 38 s on one H100.", "single point with r²SCAN, then the RPA, in our DFT code, 2 runs (149 atoms): 73 to 82 s each on one H100.", "single points in r²SCAN, HSE06, DD-PBE0, HISS, with the search for lower states, in our DFT code (150 atoms): 2,553 s on 32 vCPUs (AMD EPYC).", "single points in HSE06, with the search for lower states, in our DFT code (150 atoms): 931 s on 32 vCPUs (AMD EPYC 9755)."]}